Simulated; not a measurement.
{"formula": "Nb2VFe5B2", "space_group": "P4/mbm", "property": "electric field gradients and quadrupole couplings", "method": {"name": "r²SCAN", "program": "dft", "known_error": "In our tests on 74 crystals, none a known magnet or with a U, 83 quadrupole couplings lay typically 10% from the measured ones, but small ones can be far off, and in four salts with nearly degenerate d orbitals Fe's Mössbauer splittings were mostly 1.6 to 3 times too large."}, "notes": ["The gradients are for atoms at rest. Vzz is the tensor's principal value of largest size. A coupling is the size of eQVzz/h, for the isotope's tabulated quadrupole moment Q (Stone, IAEA, INDC(NDS)-0833, 2021). A site's number counts its element's sites in the structure's order.", "The remaining notes are on the crystal's structure and ground state.", "r²SCAN puts the magnetic metals Cr, Fe and Co too low in energy beside many of their compounds, so one that has been made can seem unstable, most of all where that element is among its competing phases.", "r²SCAN can give a metal moments that are too large, or that the real one lacks, and can choose the wrong order."], "caution": "Some of these results are doubtful; see the notes after them.", "structure": {"cell": {"a": 8.6, "c": 2.981}, "sites": [["Nb", "4g", 0.176, 0.676, 0], ["V", "2a", 0, 0, 0], ["Fe", "2c", 0, 0.5, 0.5], ["Fe", "8j", 0.0678, 0.2168, 0.5], ["B", "4g", 0.3802, 0.8802, 0]], "relaxed_in": "r²SCAN", "starting_structure": "a calculated one from the Alexandria database"}, "values": {"sites": {"Nb": {"Vzz_1e21_V_per_m2": 3.03, "asymmetry": 0.44, "isotope": "93Nb", "quadrupole_coupling_size_MHz": 23.4, "highest_NQR_line_MHz": 3.85}, "V": {"Vzz_1e21_V_per_m2": -1.14, "asymmetry": 0.0, "isotope": "51V", "quadrupole_coupling_size_MHz": 1.43, "highest_NQR_line_MHz": 0.306}, "Fe1": {"Vzz_1e21_V_per_m2": 2.8, "asymmetry": 0.66}, "Fe2": {"Vzz_1e21_V_per_m2": -1.78, "asymmetry": 0.11}, "B": {"Vzz_1e21_V_per_m2": -0.21, "asymmetry": 0.68, "Vzz_axis": "along c", "isotope": "11B", "quadrupole_coupling_size_MHz": 0.211, "highest_NQR_line_MHz": 0.113}}}, "ground_state": {"method": "r²SCAN", "program": "dft", "energy_above_hull_meV_per_atom": 170, "magnetic_order": "ferrimagnetic", "kind_of_order_is_decided_in_this_method": false}, "notes_on_the_results": {"notes": ["By Löwdin's projections, B's p orbital along the axis of Vzz holds 0.95 electrons, and the two across it 0.96 each on average. These counts move charge from anions to cations, so they compare only between sites with like neighbours, and to about 0.03 electron. In our tests an imbalance of under 0.2 electron followed the gradient poorly.", "At Nb, V, Fe1 and Fe2, a coarser mesh of k-points may change the gradient by up to a quarter, or by 0.04 × 10²¹ V/m² where it is small.", "The gradients are those of the magnetic state, whose order, uneven filling of the orbitals or slight distortion can give a site a gradient or an asymmetry that the structure's symmetry forbids. Where it makes a site's atoms differ, the largest is given. Vzz runs from −1.14 to −1.07 at V and from −1.78 to −1.72 at Fe2. An NQR line leaves out the hyperfine field of that order, which would split it.", "The remaining notes are on the crystal's structure and ground state.", "The magnetic order is undecided, since the lowest states are too close to rank with confidence."]}, "run_times": {"this_property": ["r²SCAN single point with electric field gradients, 2 runs (20 atoms, spin-polarised): 88 s (384 k-points) and 2.4 min (832 k-points) on 16 vCPUs (AMD EPYC).", "r²SCAN single point (20 atoms, 384 k-points, spin-polarised): 84 s on 16 vCPUs (AMD EPYC).", "Together these used 85 vCPU-minutes."]}}